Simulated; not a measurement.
{"molecule": "LaO", "what": "The cross section and rate for the ionisation of lanthanum monoxide by electrons, with its polarisability, in the gas", "formula": "LaO", "about": "Each species is calculated as one molecule in vacuum, in its lowest form found. Molecules are chosen to fill series, and some have never been made.", "series": ["The ions of MO, in the gas"], "method": {"structure": "The lowest form found of the neutral, a doublet, from starts that the learned potential OrbMol-v2 proposed. It was relaxed in ωB97X-D3(BJ), in PySCF.", "cross_section": "The binary-encounter-Bethe (BEB) model of Kim and Rudd (Phys. Rev. A 50, 3954), a formula with no fitted constant, on the binding and kinetic energies of Hartree–Fock orbitals from PySCF 2.15.1. Those are in def2-TZVP. The level with the largest share (99%) of the orbital that ωB97X-D3(BJ)'s ion lacks is moved to ωB97M-V's vertical ionisation energy, as is any that lies above that, and the others keep Hartree–Fock's energies, which are often too deep. The rates depend strongly on those levels, so they're rougher than the peak. It's the total over all the ions that a collision gives, but leaves out excitation followed by autoionisation. Orbitals of like energies are listed together. Atoms beyond Ne have that basis uncontracted, and SBKJC core potentials, after Huo and Kim (Chem. Phys. Lett. 319, 576). Ionisation from those cores is left out.", "on_G₀W₀'s_levels": "The same sum, on ωB97X-D3(BJ)'s orbitals in that basis, with their binding energies from PySCF's G₀W₀ (density-fitted, by analytic continuation), and with no level moved. Each estimates a band of the photoelectron spectrum, without spin–orbit coupling, though beyond about 20 eV a real band often breaks up into satellites. Levels that DFT puts deeper than 40 eV only keep DFT's energies, and are marked so. A level's make-up is Löwdin's, in the free atoms' orbitals. Each spin has levels of its own, which only roughly stand for the ion's multiplets.", "dipole_and_polarisability": "ωB97M-V without its VV10 term, in PySCF, with all electrons in x2c-TZVPPall and diffuse functions. The polarisability is the electronic part alone, from the dipole in small static fields."}, "checks_against_measurements": ["On 1 measured peak cross section of a transition metal's compound, BEB on Hartree–Fock's levels is off by 0.30 Å² (2.0%), but that is too few to judge. BEB on G₀W₀'s levels is off by 9.7%.", "The rates, and the cross sections away from the peak, aren't checked.", "On 23 measured first photoelectron bands of transition metals' compounds (mostly closed shells), G₀W₀ is off by a mean of 0.25 eV (2.6%) and at most 0.7 eV, which passes the limit of 5% that was set beforehand. Their deeper levels aren't checked.", "On 16 measured polarisabilities (of hydrides, halides, three metallocenes and OsO4), ωB97M-V is off by a mean of 0.31 Å³ (3.6%), which passes the limit of 6% that was set beforehand, as do its trends. It had no case like this one, so this counts as unchecked."], "vertical_ionisation_energy_eV": {"ωB97M-V": 5.27, "PBE0-D3(BJ)": 5.43, "r²SCAN-D4": 5.35, "B2GP-PLYP-D3(BJ)": 5.38, "CCSD(T)": 5.37}, "Hartree–Fock_orbitals_[binding_eV,kinetic_eV,electrons]": [[5.2, 5.4, 1, "moved to the ionisation energy"], [10.5, 54.9, 1], [10.7, 56.8, 1], [11.0, 49.8, 2], [11.3, 51.4, 2], [24.9, 50.4, 2], [28.0, 24.3, 4], [33.9, 55.6, 2], [48.9, 17.4, 2], [557.0, 794.7, 2]], "BEB_cross_section_Å²": {"8 eV": 1.95, "10 eV": 2.89, "12 eV": 3.74, "15 eV": 4.98, "20 eV": 6.27, "30 eV": 7.44, "50 eV": 8.22, "70 eV": 8.15, "100 eV": 7.62, "200 eV": 5.83, "500 eV": 3.36, "1000 eV": 2.03}, "its_peak": {"eV": 56, "Å²": 8.25}, "BEB_rate_coefficient_for_Maxwellian_electrons_m³_per_s": {"kT = 2 eV": {"value": 4e-15, "with_the_methods'_highest_and_lowest_ionisation_energies": [3.5e-15, 4e-15]}, "kT = 3 eV": {"value": 1.3e-14, "with_the_methods'_highest_and_lowest_ionisation_energies": [1.2e-14, 1.3e-14]}, "kT = 5 eV": {"value": 3.8e-14, "with_the_methods'_highest_and_lowest_ionisation_energies": [3.5e-14, 3.8e-14]}, "kT = 10 eV": {"value": 1e-13, "with_the_methods'_highest_and_lowest_ionisation_energies": [9.8e-14, 1e-13]}}, "on_G₀W₀'s_levels": {"G₀W₀_levels_[binding_eV,kinetic_eV,electrons,make-up]": [[5.5, 6.5, 1, "86% La 6s"], [9.4, 56.8, 2, "74% O 2p"], [10.0, 51.6, 4, "80% O 2p"], [21.7, 60.0, 2, "44% O 2s, 42% La 5p"], [25.9, 24.3, 4, "99% La 5p"], [28.6, 47.7, 2, "48% La 5p, 42% O 2s"], [44.0, 17.5, 2, "97% La 5s", "DFT's"], [520.7, 793.9, 2, "100% O 1s", "DFT's"]], "BEB_cross_section_Å²": {"8 eV": 1.51, "10 eV": 2.45, "12 eV": 3.65, "15 eV": 5.04, "20 eV": 6.49, "30 eV": 7.97, "50 eV": 9.01, "70 eV": 8.98, "100 eV": 8.42, "200 eV": 6.45, "500 eV": 3.72, "1000 eV": 2.24}, "its_peak": {"eV": 58, "Å²": 9.07}, "BEB_rate_coefficient_for_Maxwellian_electrons_m³_per_s": {"kT = 2 eV": 3.3e-15, "kT = 3 eV": 1.1e-14, "kT = 5 eV": 3.6e-14, "kT = 10 eV": 1.1e-13}, "agreement": "Its first level, at 5.52 eV, is 5% above ωB97M-V's vertical ionisation energy. Its peak is 10% above that on Hartree–Fock's levels, and its rate at kT = 3 eV is 11% below theirs."}, "in_ωB97M-V": {"dipole_moment_D": 3.74, "mean_polarisability_Å³": 28.7}, "atoms_in_ωB97X-D3(BJ)_Å": "La 0.000 0.000 0.000; O -1.882 -0.115 -0.231", "run_times": ["ωB97X-D3(BJ) relaxations of a neutral species, with its vibrations, and its single points in four functionals and with spin–orbit coupling, and its ions at that structure, its Hartree–Fock orbitals and its dipole in small fields, in PySCF (2 atoms): 129 s on 4 vCPUs (AMD EPYC).", "ωB97X-D3(BJ) single points of a neutral and its cation, with the neutral's Hartree–Fock orbitals and G0W0 levels, in PySCF (2 atoms): 13 s on 4 vCPUs (AMD EPYC)."]}